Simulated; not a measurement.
{"formula": "PdSiSb", "space_group": "P2_1/c", "property": "optical response and colour of a metal", "method": {"name": "r²SCAN", "program": "dft", "known_error": "In our tests on 21 metals, its reflectance near 633 nm missed the measured one by 4 percentage points in the median, but by 19 to 28 in copper, TiN and AuAl₂, and in an earlier test by 38 in VN."}, "notes": ["The spectrum is that of independent particles, without local fields or spin–orbit coupling. The free electrons' damping isn't calculated, but taken as 0.1 eV. The transitions between bands are smeared by 0.1 eV, and their lifetimes, which would smooth peaks and dips, are left out.", "A reflectance is a flat surface's at normal incidence, and the colour is that of its mirror reflection in daylight. They and ε are means over polarisations. The film is free-standing and has that mean ε, and the sunlight is AM1.5G. The sphere is far smaller than the wavelength, and a value for a range is a mean over photon energy.", "The lowest plasmon is taken as the first energy at which ε₁ rises through zero with an ε₂ under 2, or under 5 if that zero is sharp. The strongest peak of energy loss can lie far higher. Over 8 eV ε₁ often grazes zero, so the plasmon can be many eV wide, and another zero could have counted. Its energy hasn't been tested against measurement."], "caution": "The crystal's structure or ground state is in some doubt; see the notes after the results.", "values": {"unscreened_plasma_energy_of_free_electrons_eV": 1.62, "least_unscreened_plasma_energy_over_polarisations_eV": 1.54, "polarisation_of_plasmon_and_onset": "in the direction in which the crystal conducts best", "lowest_plasmon_eV": 17.95, "interband_onset_eV": null, "reflectance_percent": {"450 nm": 61, "550 nm": 59, "633 nm": 58, "650 nm": 58}, "permittivity_at_633_nm": {"ε1": 17, "ε2": 35}, "interband_ε2": {"0.5 eV": 19, "0.75 eV": 25, "1 eV": 28, "1.25 eV": 28, "1.5 eV": 28, "2 eV": 36, "3 eV": 26, "5 eV": 8.1}, "colour_CIELAB": {"L*": 81, "a*": 1, "b*": -2, "C*": 2}, "sunlight_absorbed_by_an_opaque_piece_percent": 43, "daylight_through_a_10_nm_film_percent": 12, "width_of_hyperbolic_range_eV": 0.0, "absorption_of_a_small_sphere_in_water_um2_per_um3": {"400 to 700 nm": 7.8, "700 to 1350 nm": 2.6}, "mean_interband_ε2_from_800_to_2500_nm": 26}, "structure": {"cell": {"a": 6.594, "b": 6.392, "c": 6.468, "beta": 120.42}, "sites": [["Pd", "4e", 0.2138, 0.0137, -0.0046], ["Si", "4e", 0.1528, 0.1406, 0.3169], ["Sb", "4e", 0.3371, 0.6219, 0.1787]], "relaxed_in": "r²SCAN", "starting_structure": "a guess, made by putting other elements into a known structure and scaling its cell"}, "ground_state": {"method": "r²SCAN", "program": "dft", "energy_above_hull_meV_per_atom": 90, "magnetic_order": "none"}, "notes_on_the_results": {"notes": ["The free electrons' plasma energy is 1.62 eV (1.8 at 15° from a, 1.5 along b and 1.5 at 45° from c). The plasmon is given for light polarised in the direction in which the crystal conducts best. That polarisation's ε₁ first rises through zero at 0.27 eV, but with an ε₂ of 19 that is too damped to count as a plasmon. The lowest zero that is sharp, or has little loss, is the plasmon at 17.95 eV.", "Up to 8 eV, the mean ε₂ of the transitions between bands has a local peak of 36 at 2.0 eV. For light polarised in the direction in which the crystal conducts best, the ε₂ of the transitions between bands is already over 1 at 0.3 eV, the lowest energy that is looked at, so no onset is given. A clear window, in which it stays under 1 just above the plasmon, is looked for only where the plasmon lies under 5 eV.", "The absorption of a small sphere of it in water has no strong, clear peak between 0.5 and 5 eV, but rises to 68 μm² per μm³ by 5 eV. The sphere's plasmon needs ε₁ near −3.5 and a small ε₂.", "From 2.52 eV to 2.89 eV, ε₁ is negative for one polarisation and positive for another. But to count as hyperbolic it has to be larger in size than ε₂ in both, and no such range is 0.05 eV wide. Within that stretch it comes nearest at 2.73 eV, where ε is −3.9 + 30i along b and 3.6 + 29i at 48° from c.", "The remaining notes are on the crystal's structure and ground state.", "Another structure of this formula, one built by analogy with a form of PtSiSb, in space group Pbca, lies 13 meV per atom below the crystal."]}, "run_times": {"this_property": ["r²SCAN single point with independent-particle optics (12 atoms, 256 k-points, 64-point k-mesh for the optics, 164 bands, k·p interpolation between the k-points): 55 s on 16 vCPUs (Intel Xeon)."]}}